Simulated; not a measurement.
{"formula": "KYP4O12", "space_group": "P2_1", "property": "refractive index and optical absorption", "method": {"name": "r²SCAN by independent particles, moved to HSE06's gap, without excitons, local fields, phonons or spin–orbit coupling", "program": "dft", "known_error": "In our tests on 54 crystals with direct gaps over 1.2 eV, it missed the refractive index measured below the gap by 3% on average, while Abbe numbers were about a quarter too high, and absorption near the edge was often only half the measured."}, "notes": ["The onsets share the error of HSE06's gap. In our tests on 19 crystals other than halides to which it gave over 6 eV, HSE06 missed the measured gap, mostly an edge of absorption, by 0.65 eV on average, and was usually too narrow.", "The remaining notes are on the crystal's structure and ground state.", "The gap in r²SCAN is typically 20 to 30% too narrow, by our tests."], "values": {"refractive_index_at_long_wavelengths": 1.6, "electronic_permittivity": 2.56, "refractive_index_at_589_nm": 1.61, "birefringence_at_long_wavelengths": 0.007, "birefringence_at_589_nm": 0.008, "abbe_number": 80, "onset_of_direct_absorption_at_1_per_μm_eV": 8.11, "onset_above_band_gap_eV": 0.67, "onset_of_direct_absorption_at_10_per_μm_eV": 8.67, "direct_absorption_at_589_nm_per_μm": 0, "efficiency_of_an_ideal_solar_cell_0.5_μm_thick_by_direct_absorption_percent": 0.0}, "structure": {"cell": {"a": 7.238, "b": 8.316, "c": 7.862, "beta": 91.64}, "sites": [["K", "2a", 0.233, -0.0131, 0.2804], ["Y", "2a", 0.2628, 0.3018, 0.7572], ["P", "2a", 0.0635, 0.9264, 0.905], ["P", "2a", 0.115, 0.5541, 0.401], ["P", "2a", 0.4014, 0.719, 0.9029], ["P", "2a", 0.4973, 0.4526, 0.3802], ["O", "2a", 0.0252, 0.709, 0.3532], ["O", "2a", 0.0355, 0.4136, 0.2793], ["O", "2a", 0.0751, 0.3984, 0.9618], ["O", "2a", 0.1103, 0.4977, 0.58], ["O", "2a", 0.18, 0.0725, 0.9281], ["O", "2a", 0.1889, 0.7692, 0.8913], ["O", "2a", 0.3235, 0.5659, 0.3421], ["O", "2a", 0.3337, 0.0548, 0.6151], ["O", "2a", 0.4137, 0.5563, 0.8265], ["O", "2a", 0.4648, 0.352, 0.5334], ["O", "2a", 0.4752, 0.7479, 0.0791], ["O", "2a", 0.4899, 0.3438, 0.2137]], "relaxed_in": "r²SCAN", "starting_structure": "a measured one from the Crystallography Open Database"}, "ground_state": {"method": "r²SCAN", "program": "dft", "energy_above_hull_meV_per_atom": 0, "magnetic_order": "none"}, "notes_on_the_results": {"notes": ["Every transition is moved up by 1.18 eV, which makes the least direct gap 7.47 eV, as in HSE06. The band gap in HSE06 is 7.44 eV, and without phonons nothing is absorbed between the two.", "The transition across r²SCAN's least direct gap, at Γ, is weak: its Kane energy 2|p|²/m is 0.13 eV, as a mean over polarisations. The first transition at that point whose mean Kane energy is 1 eV or more lies 1.23 eV higher.", "Direct absorption that is under 1 per μm, but can still matter in a thick piece, begins at the least direct gap of 7.47 eV.", "Some polarisation reaches 1 per μm at 8.01 eV, and at 8.19 eV all of them do, a spread of 0.18 eV. The first polarisation lies at 37° from c and the last at 29° from a, 81° apart.", "Up to 14 eV, the mean ε₂, smoothed, has a peak of 2.9 at 11.9 eV."]}, "run_times": {"this_property": ["HSE06 single point with band energies (36 atoms, 16 k-points, bands at 4 k-points): 63 s on 16 vCPUs (AMD EPYC).", "r²SCAN single point with independent-particle optics, 2 runs (36 atoms, 36 k-points): 25 s (1 k-point for the optics, 82 empty bands) and 7.5 min (120 empty bands) on 16 vCPUs (AMD EPYC).", "Together these used 2.4 vCPU-hours."]}}